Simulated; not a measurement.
{"formula": "MnFe3Si4", "space_group": "R3", "property": "relaxed structure and formation energy", "method": {"name": "r²SCAN", "program": "dft", "known_error": "On magnetic metals in our tests, it missed measured formation enthalpies by 0.08 eV per atom and volumes by 2% on average. Its competing phases and elements may have used one too. Put on one zero, their energies agreed within 0.13 meV per atom in nine of ten, but about one magnetic run in fifty ended in another state."}, "notes": ["A learned potential took the relaxation's first steps, and DFT finished it. No distortion of lower symmetry was looked for, except any that an order of spins or orbitals brings, so the crystal may be unstable against one.", "The hull is built from a list of measured and predicted phases of these elements, in the same method. Most of those were relaxed by a learned potential and then loosely by DFT, which in a few left the potential's cell as it was.", "In our tests the cohesive energies of 22 transition metals missed by 0.4 eV per atom on average, and a compound carries its elements' errors in proportion.", "The states at the Fermi level are averaged over about 0.1 eV.", "A label such as Si1 counts that element's sites, in the structure's order.", "The formation energy is relative to antiferromagnetic δ-Mn (lower in r²SCAN than its usual form), ferromagnetic bcc Fe and diamond Si.", "Our list of phases has no other structure of this formula, so none was compared.", "r²SCAN puts the magnetic metals Cr, Fe and Co too low in energy beside many of their compounds, so one that has been made can seem unstable, most of all where that element is among its competing phases. In our tests, the formation energies of CoSb, Co₂P, Zr₂Co, HfCo₂, FeGe, FeSi and Cr₃Si lay about 0.1 to 0.2 eV per atom above measured ones, but those of Pt's alloys with Cr or Fe (CrPt₃, FePt, FePt₃ and Fe₃Pt) lay about as far below.", "r²SCAN can give a metal moments that are too large, or that the real one lacks, and can choose the wrong order."], "structure": {"cell": {"a": 6.284, "c": 7.803}, "sites": [["Mn", "3a", 0, 0, 0], ["Fe", "9b", 0.0187, 0.7545, 0.4806], ["Si", "3a", 0, 0, 0.6993], ["Si", "9b", 0.1018, 0.4007, 0.9157]], "relaxed_in": "r²SCAN", "before_relaxation": {"source": "a calculated one from the Open Quantum Materials Database", "space_group": "R3", "cell": {"a": 6.291, "c": 7.713}, "sites": [["Mn", "3a", 0, 0, 0], ["Fe", "9b", 0.0165, 0.7563, 0.4846], ["Si", "3a", 0, 0, 0.7041], ["Si", "9b", 0.1062, 0.3978, 0.9165]]}}, "values": {"formation_energy_eV_per_atom": -0.283, "energy_above_hull_meV_per_atom": 24, "cohesive_energy_eV_per_atom": 4.77, "band_gap_eV": 0.0, "states_at_fermi_level_per_eV_per_atom": 0.53, "unenhanced_sommerfeld_coefficient_mJ_per_K2_per_mol_of_atoms": 1.24, "density_g_per_cm3": 6.25, "volume_Å3_per_atom": 11.12, "magnetic_order": "ferromagnetic", "kind_of_order_is_decided_in_this_method": true, "net_moment_μB_per_formula_unit": 5.16, "dimensions_of_bonding": 3, "is_polar": true, "nearest_neighbours_Å": {"Fe–Si": 2.25, "Mn–Si": 2.35}, "neighbours": {"Mn": "7 Si (1 at 2.35, 3 at 2.36 and 3 at 2.50 Å) and 6 Fe (3 at 2.71 and 3 at 2.72 Å)", "Fe": "7 Si at 2.25 to 2.49 Å, 2 Mn at 2.71 and 2.72 Å and 4 Fe (2 at 2.74 and 2 at 2.78 Å)", "Si1": "6 Fe (3 at 2.34 and 3 at 2.47 Å), 1 Mn at 2.35 Å and 3 Si at 2.71 Å", "Si2": "5 Fe at 2.25 to 2.49 Å, 2 Mn at 2.36 and 2.50 Å and 6 Si at 2.71 to 2.83 Å"}, "lowest_mixture_of_other_formulas": [{"formula": "FeSi", "space_group": "P2_13", "share_of_atoms": 0.417, "formation_energy_eV_per_atom": -0.276, "structure_is_from": "the Materials Project"}, {"formula": "Mn3Fe2Si3", "space_group": "P6_3/mcm", "share_of_atoms": 0.333, "formation_energy_eV_per_atom": -0.366, "structure_is_from": "OQMD"}, {"formula": "FeSi2", "space_group": "Cmce", "share_of_atoms": 0.25, "formation_energy_eV_per_atom": -0.284, "structure_is_from": "the Materials Project"}], "energy_above_that_mixture_meV_per_atom": 24}, "notes_on_the_results": {"notes": ["The relaxed crystal is itself among the listed phases, one from OQMD."]}, "run_times": {"relaxation_and_ground_state": ["The learned potential PET-OMat, first guess at the structure, which DFT may not use (8 atoms): 7 s on 4 vCPUs (Intel Xeon).", "r²SCAN single point, 6 runs (8 atoms): from 10 s (108 k-points, spin-polarised) to 20 s (432 k-points, spin-polarised, light settings) on 4 vCPUs (AMD EPYC), summing to 94 s.", "r²SCAN single point, 13 runs (spin-polarised): from 7 s (8 atoms, 640 k-points, light settings) to 66 s (16 atoms, 512 k-points) on 16 vCPUs, summing to 4.1 min.", "r²SCAN relaxation, 5 runs: from 7 s (8 atoms, 432 k-points, 6 steps) to 43 s (16 atoms, 216 k-points, spin-polarised, 7 steps) on 16 vCPUs (AMD EPYC), summing to 1.7 min.", "r²SCAN single point, 3 runs (spin-polarised, light settings): from 78 s (8 atoms, 500 k-points) to 7.1 min (16 atoms, 324 k-points) on 16 vCPUs (AMD EPYC), summing to 15 min.", "r²SCAN relaxation, with its SCF unconverged (8 atoms, 432 k-points, spin-polarised, 1 step): 3.5 min on 16 vCPUs (AMD EPYC).", "r²SCAN relaxation (8 atoms, 432 k-points, spin-polarised, 11 steps): 17 min on 16 vCPUs (AMD EPYC).", "r²SCAN single point with band energies (8 atoms, 1,024 k-points, bands at 468 k-points, spin-polarised): 32 s on 16 vCPUs (AMD EPYC).", "Together these used 11 vCPU-hours."]}}